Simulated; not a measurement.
{"formula": "Ba2Ag2AsP", "space_group": "P-6m2", "property": "Seebeck coefficient against doping and temperature", "of": {"carriers": "electrons"}, "method": {"name": "Boltzmann equation at a constant relaxation time, on HSE06's bands with spin–orbit coupling, as our own script fitted them to its levels and r²SCAN's", "program": "The DFT code and BoltzTraP2 26.3.1", "known_error": "In our tests on 16 doped crystals with gaps under 1 eV in r²SCAN, it missed 66 measured coefficients by 20 μV/K in the median, and nine in ten by under 70. Our checks add no k-points between the lines that a note describes, so a value can occasionally be off by several times what they show, above all where many bands cross near an edge, as in a supercell."}, "notes": ["Each mass is that of one parabolic band with as many electrons and the same conductivity or Seebeck coefficient. Those are of the electrons alone, and count the undoped crystal's own among them.", "The values without an axis are for grains of all orientations side by side.", "While one sign of carrier conducts, the coefficient depends on how the relaxation time changes with energy, and not on its length. The second set of values has scattering in proportion to the density of states, which in doped crystals missed measurements by more, nearly always falling short, and sometimes had the wrong sign.", "Doping only moves the Fermi level in the static crystal's bands, which is crude at 10²¹ per cm³. Phonon drag and polarons are left out, and whether the crystal can be so doped or so heated isn't calculated."], "caution": "Some of these results are doubtful; see the notes after them.", "values": {"net_doping_per_cm3": [1e+18, 1e+19, 1e+20, 1e+21], "seebeck_coefficient_microvolt_per_K": {"300 K": [-553, -358, -186, -65], "600 K": [-667, -474, -282, -120], "900 K": [-154, -516, -339, -161]}, "seebeck_coefficient_with_scattering_by_density_of_states_microvolt_per_K": {"300 K": [-466, -272, -113, -22], "600 K": [-537, -384, -199, -58], "900 K": [391, -279, -256, -94]}, "seebeck_coefficient_by_axis_microvolt_per_K": {"a": {"300 K": [-556, -361, -189, -69], "600 K": [-673, -479, -288, -126], "900 K": [-144, -521, -345, -165]}, "c": {"300 K": [-538, -343, -168, -33], "600 K": [-630, -435, -241, -61], "900 K": [-249, -472, -288, -108]}}, "conductivity_over_relaxation_time_1e18_per_ohm_m_s": {"300 K": [0.049, 0.49, 4.9, 45], "600 K": [0.046, 0.46, 4.6, 41], "900 K": [0.1, 0.43, 4.1, 38]}, "conductivity_over_relaxation_time_by_axis_1e18_per_ohm_m_s": {"a": {"300 K": [0.062, 0.62, 6.2, 60], "600 K": [0.061, 0.6, 6.0, 56], "900 K": [0.14, 0.57, 5.6, 52]}, "c": {"300 K": [0.024, 0.24, 2.2, 14], "600 K": [0.018, 0.18, 1.7, 11], "900 K": [0.028, 0.14, 1.3, 8.9]}}, "undoped_seebeck_coefficient_microvolt_per_K": {"600 K": 260, "900 K": 173}, "undoped_seebeck_coefficient_with_scattering_by_density_of_states_microvolt_per_K": {"600 K": 610, "900 K": 416}, "undoped_seebeck_coefficient_by_axis_microvolt_per_K": {"a": {"600 K": 279, "900 K": 183}, "c": {"600 K": 77, "900 K": 59}}, "undoped_conductivity_over_relaxation_time_1e18_per_ohm_m_s": {"600 K": 0.0049, "900 K": 0.11}, "undoped_conductivity_over_relaxation_time_by_axis_1e18_per_ohm_m_s": {"a": {"600 K": 0.0067, "900 K": 0.15}, "c": {"600 K": 0.0014, "900 K": 0.028}}, "undoped_carriers_of_each_sign_per_cm3": {"600 K": 3e+16, "900 K": 7.7e+17}, "fermi_level_above_the_conduction_band_bottom_eV": {"300 K": [-0.09, -0.03, 0.04, 0.19], "600 K": [-0.26, -0.14, -0.01, 0.17], "900 K": [-0.42, -0.27, -0.08, 0.14]}, "conductivity_mass_in_electron_masses": {"300 K": [0.57, 0.57, 0.58, 0.63], "600 K": [0.61, 0.61, 0.61, 0.68], "900 K": [0.67, 0.67, 0.68, 0.75]}, "seebeck_mass_in_electron_masses": {"300 K": [1.6, 1.6, 1.8, 2.2], "600 K": [2.0, 2.0, 2.0, 2.2], "900 K": [2.1, 2.1, 2.2, 2.3]}, "highest_power_factor_over_relaxation_time_1e10_W_per_m_K2_s": {"300 K": 21, "600 K": 60, "900 K": 97}, "doping_at_that_power_factor_per_cm3": {"300 K": 4e+20, "600 K": 8e+20, "900 K": 1e+21}, "seebeck_coefficient_at_that_power_factor_microvolt_per_K": {"300 K": -107, "600 K": -133, "900 K": -161}, "gap_of_these_bands_eV": 0.74}, "structure": {"cell": {"a": 4.548, "c": 8.881}, "sites": [["Ba", "2g", 0, 0, 0.2468], ["Ag", "1c", "1/3", "2/3", 0], ["Ag", "1f", "2/3", "1/3", 0.5], ["As", "1d", "1/3", "2/3", 0.5], ["P", "1e", "2/3", "1/3", 0]], "relaxed_in": "r²SCAN+rVV10", "starting_structure": "a calculated one from the Open Quantum Materials Database"}, "ground_state": {"method": "r²SCAN+rVV10", "program": "dft", "energy_above_hull_meV_per_atom": 4, "magnetic_order": "none"}, "notes_on_the_results": {"notes": ["The bands are r²SCAN's, corrected by a fit to HSE06's own levels at 49 k-points. Near the edges the fit misses a point that is left out of it by about 4 meV, on average.", "The bands have a gap of 0.74 eV, against a gap of 0.44 eV in r²SCAN with spin–orbit coupling. HSE06 was made self-consistent on a thin k-mesh, which can widen a narrow gap by about 0.05 eV.", "Within 0.3 eV of their bottom, the conduction bands have minima at M (3 valleys), at M (3 valleys, 0.06 eV higher) and at Γ (one valley, 0.14 eV higher). Valleys with a barrier of under 15 meV between them count as one. Where two bands cross, the interpolation can make the crossing look like a valley.", "The sums count the calculated bands' states within 1.2 eV of the band edges, with BoltzTraP2's limit on the Fermi function's argument (fd._FD_XMAX) set to 60. For the second set, our script finds the mean squared velocity at each energy in bins of 0.005 meV, on up to eight randomly shifted k-meshes.", "BoltzTraP2 interpolated the bands from 201 k-points that symmetry leaves distinct, and misses further points near the edges by about 3 meV. The crystal's lattice planes lie up to 8.9 Å apart, so each k-point near a band edge was put on a line of 20 across the zone, at right angles to those planes. As a check, the sums were repeated with lines of half as many, and with a Fourier series that is smoother from one line to the next, each time with other random shifts. That changes the given tables of Seebeck coefficients and conductivities by 3% or less, with a coefficient's size taken as at least 86 μV/K and at most 500.", "The undoped crystal's own electrons and holes change the coefficient by 10 μV/K or more up to 10¹⁹ per cm³ at 900 K, and the second set's often at heavier doping and lower temperature too. Those values hang on the gap, and on giving electrons and holes the same relaxation time.", "The undoped values hang on the gap, and the coefficient above all on the assumption that electrons and holes have the same relaxation time. At 600 K they hold only for a perfect crystal, since a real one's defects can outnumber so few carriers. At 300 K so few carriers cross the gap that they aren't given.", "The highest power factor is sought among the dopings of 10¹⁷ to 10²¹ per cm³ that give the coefficient the carriers' own sign, and leave the Fermi level within 0.5 eV of the gap. At 900 K it is still rising at one of those limits.", "The remaining notes are on the crystal's structure and ground state.", "In r²SCAN+rVV10, a gap as narrow as this crystal's is often half the real one, or less."]}, "run_times": {"this_property": ["r²SCAN single point, 2 runs (6 atoms): 5 s (75 k-points) and 9 s (320 k-points) on 4 vCPUs (AMD EPYC).", "r²SCAN single point with band energies, 2 runs (6 atoms, 196 k-points): 13 s (bands at 8 k-points) and 26 s (bands at 76 k-points) on 4 vCPUs (AMD EPYC).", "r²SCAN+SOC single point with band energies, 3 runs (6 atoms, 196 k-points): from 10 s (bands at 30 k-points) to 16 s (bands at 69 k-points) on 16 vCPUs (AMD EPYC), summing to 39 s.", "r²SCAN+SOC single point with band energies, 2 runs (6 atoms, 196 k-points): 21 s (bands at 9 k-points) and 23 s (bands at 8 k-points) on 4 vCPUs (AMD EPYC).", "Gaussian-process model of a hybrid's correction to the bands, 3 runs: 1 to 2 s each on 4 vCPUs, summing to 5 s.", "HSE06+SOC single point with band energies, 2 runs (6 atoms, 32 k-points, light settings): 2.4 min (bands at 18 k-points) and 3.1 min (bands at 23 k-points) on 16 vCPUs (AMD EPYC).", "r²SCAN+SOC single point with band energies (6 atoms, 196 k-points, bands at 129 k-points): 32 s on 16 vCPUs (Intel Xeon).", "BoltzTraP2, band interpolation and Boltzmann transport, 3 runs (6 atoms, 14 bands): from 21 s (136 irreducible k-points) to 23 s (201 irreducible k-points) on 4 vCPUs (AMD EPYC), summing to 66 s.", "BoltzTraP2, band interpolation and search for valleys (6 atoms, 14 bands, 78 irreducible k-points): 5 s on 4 vCPUs (AMD EPYC).", "Together these used 2.0 vCPU-hours."]}}